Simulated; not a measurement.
{"formula": "ScRuPdAl", "space_group": "F-43m", "property": "Bader charges", "method": {"name": "r²SCAN, with Bader's analysis of the density", "program": "our DFT code", "known_error": "In our tests on over 100 crystals, our DFT code's and VASP's mean charges of an element differed by 0.01 e in the median, and by about 0.3 e at most, in perchlorates, where our DFT code's match a calculation with all the electrons."}, "notes": ["A Bader charge is not an oxidation state: in a salt it's usually smaller, and in an alloy it also counts how the atoms share the space.", "Our own script averages the atoms' charges, and gives any maximum of the density on a bond between two like atoms of a non-metal or metalloid to those atoms.", "Electrons between the atoms, as in an electride, count as an atom's unless the density has a maximum there."], "structure": {"cell": {"a": 6.231}, "sites": [["Sc", "4a", 0, 0, 0], ["Ru", "4c", 0.25, 0.25, 0.25], ["Pd", "4d", 0.75, 0.75, 0.75], ["Al", "4b", 0.5, 0.5, 0.5]], "relaxed_in": "r²SCAN", "starting_structure": "a calculated one from the Alexandria database"}, "values": {"mean_charges_e": {"Sc": 1.56, "Ru": -1.63, "Pd": -1.46, "Al": 1.53}, "mean_basin_volumes_Å3": {"Sc": 9.4, "Ru": 22.3, "Pd": 20.9, "Al": 7.9}}, "ground_state": {"method": "r²SCAN", "program": "our DFT code", "energy_above_hull_meV_per_atom": 48, "magnetic_order": "none"}, "notes_on_the_results": {"notes": ["The remaining notes are on the crystal's structure and ground state.", "The crystal lies 48 meV per atom above another structure of this formula, one from our own calculations in space group P4/nmm."]}, "run_times": {"this_property": ["Our DFT code, r²SCAN single point with Bader charges (4 atoms, 15×15×15 k-mesh): 14 s on 4 vCPUs (AMD EPYC)."]}}